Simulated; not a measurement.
{"formula": "ZrSeS", "space_group": "P3m1", "property": "band gap", "method": {"name": "HSE06, without phonons or spin–orbit coupling, but for the values that name the coupling", "program": "dft", "known_error": "In our tests on 150 semiconductors to which it gave 1 to 4 eV, HSE06 missed the measured gap by 0.3 eV on average, and was up to about 1 eV too narrow in ionic ones."}, "notes": ["The change that spin–orbit coupling makes to the gap is from HSE06 made self-consistent with it.", "In our tests on 16 gaps under 4 eV, HSE06 with the coupling was 0.2 eV narrower than measured on average, and it can be 1 eV narrower in an ionic crystal."], "values": {"band_gap_eV": 1.32, "gap_type": "indirect", "valence_top_at": "Γ", "conduction_bottom_at": "L", "least_direct_gap_eV": 2.05, "least_direct_gap_at": "Γ", "band_gap_with_spin_orbit_eV": 1.19, "least_direct_gap_with_spin_orbit_eV": 1.91}, "measured": ["Measured on ZrSSe (P-3m1): band gap 1.46 eV (single crystal, n-type, approximate).", "Measured on ZrSSe (alloy, P-3m1): band gap 1.32 eV (optical absorption)."], "structure": {"cell": {"a": 3.731, "c": 6.029}, "sites": [["Zr", "1a", 0, 0, 0], ["Se", "1b", "1/3", "2/3", 0.2686], ["S", "1c", "2/3", "1/3", 0.7697]], "relaxed_in": "r²SCAN+rVV10", "starting_structure": "a calculated one from the Materials Project"}, "ground_state": {"method": "r²SCAN+rVV10", "program": "dft", "energy_above_hull_meV_per_atom": 0, "band_gap_eV": 0.91, "magnetic_order": "none"}, "run_times": {"this_property": ["HSE06 single point with band energies (3 atoms, 243 k-points, bands at 3 k-points): 13 s on 16 vCPUs (AMD EPYC).", "r²SCAN+SOC single point with band energies (3 atoms, 196 k-points, with a search for the band edges over many further k-points): 7 s on 4 vCPUs (AMD EPYC).", "HSE06+SOC single point with band energies (3 atoms, 243 k-points, bands at 1 k-point): 74 s on 16 vCPUs (AMD EPYC).", "r²SCAN single point, 2 runs (3 atoms): 6 s (144 k-points) and 7 s (600 k-points) on 4 vCPUs (AMD EPYC).", "r²SCAN single point with band energies, 3 runs (3 atoms, 375 k-points): from 5 s (bands at 26 k-points) to 8 s (bands at 207 k-points) on 4 vCPUs (AMD EPYC), summing to 18 s.", "Together these used 26 vCPU-minutes."]}}